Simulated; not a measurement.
{"material": "amorphous Ge₃₅Se₆₅", "family": "selector and phase-change alloys", "design": {"base": "Ge", "second": "Se", "second_percent": 65, "third": null, "third_percent": 0, "fourth": null, "fourth_percent": 0}, "nominal_atomic_percent": {"Ge": 35.0, "Se": 65.0}, "method": "One cell of this glass, which learned potentials quenched from the melt and DFT then relaxed. One cell's values scatter about the glass's. The melts were cooled under a load, which was chosen to bring six trial glasses near their measured densities. So fast a quench leaves more disorder than a real glass has, and the composition may really crystallise or unmix. VASP then calculated the cells in r²SCAN+rVV10 at one k-point, without spin. A learned potential proposes how the ions follow a strain or a field, and directions in which it slides are pinned. That can leave one cell's modulus a fifth too high. The moduli are Voigt's averages, an upper bound. Neighbours are counted within 0.4 Å of the sum of their covalent radii but not across four-membered rings, and their means are over the atoms. The mean bond length averages each kind of bond's median. The formation energy is from the elements' crystals and molecules, with no correction. The electrons' responses are plain r²SCAN's. The spectrum is of independent electrons on a finer mesh, with the empty bands raised by HSE06's shift. Tauc's line is fitted where α is 100,000 to 400,000 per cm. The index is at 1550 nm, from that spectrum alone. The index leaves out the defects' absorption, below the Tauc gap or under 0.25 eV in r²SCAN. A nearly gapless cell's index can be a fifth from the others'.", "check_against_measurements": {"summary": "Against measurements on chalcogenide films and glasses, this method's mean error, and its root-mean-square error in a change, were: density 3% low and 4% (32 cases, and 1 with no value); Young's modulus 14% low and 20% (32 cases); index 7% high and 11% (18 cases); dielectric constant κ 4% high and 24% (8 cases, and 2 with no value); Tauc gap 22% low and 29% (27 cases). Over amorphous materials of all sorts, they were 1% high and 2% for 50 bond lengths, and 1% high and 13% for 53 coordination numbers. Between like materials the Tauc gap did no better than predicting no change. There were too few cases to judge dielectric constant κ. No formation energy or thermal conductivity was compared.", "properties": {"density": {"bar": "met", "least_change_taken_as_resolved": "10%"}, "Young's modulus": {"bar": "missed, with an error in a change of 20%, against a bar of 13% and 44% for predicting no change", "least_change_taken_as_resolved": "22%"}, "refractive index": {"bar": "missed, with an error in a change of 11%, against a bar of 3.5% and 22% for predicting no change", "least_change_taken_as_resolved": "13%"}, "mean bond length": {"bar": "missed, with an error in a change of 2.7% among films, against a bar of 2% and 22% for predicting no change", "least_change_taken_as_resolved": "4%"}, "mean coordination number": {"bar": "missed, with an error in a change of 13% (15% among films), against a bar of 10% and 69% for predicting no change", "least_change_taken_as_resolved": "17%"}}, "failed": {"Tauc gap, between like materials": "an error in a change of 29%, against a bar of 9% and 24% for predicting no change"}}, "atoms_in_the_cell": {"Ge": 35, "Se": 65}, "density_g_per_cm3": 4.288, "youngs_modulus_gpa": 16.949, "mean_coordination": 2.68, "mean_bond_length_angstrom": 2.381, "formation_energy_ev_per_atom": -0.198, "static_dielectric_constant": 9.364, "refractive_index": 2.577, "tauc_gap_ev": 1.186, "bulk_modulus_gpa": 13.1, "shear_modulus_gpa": 6.598, "electronic_dielectric_constant": 6.38, "hse06_gap_between_levels_at_gamma_ev": 1.312, "failures": [], "structure_from_the_learned_potential": {"cubic_cell_side_angstrom": 14.388, "positions_angstrom": {"Ge": [[10.848, 11.252, 2.513], [2.676, 7.672, 2.603], [12.771, 14.081, 9.372], [5.076, 0.322, 7.371], [0.009, 10.167, 2.213], [1.989, 13.368, 5.959], [12.304, 5.266, 12.676], [7.766, 1.18, 12.678], [2.242, 9.242, 10.472], [2.849, 12.165, 12.788], [1.013, 2.444, 5.028], [7.952, 7.756, 11.325], [4.437, 6.898, 10.917], [11.033, 2.502, 10.714], [10.973, 2.357, 0.024], [10.348, 5.619, 5.858], [0.611, 0.094, 12.664], [10.351, 12.783, 8.099], [5.064, 2.415, 0.536], [7.786, 8.033, 0.491], [1.416, 5.763, 11.424], [7.444, 7.328, 7.249], [9.594, 7.662, 2.941], [14.263, 5.271, 5.811], [7.929, 0.016, 5.25], [7.877, 11.034, 12.653], [7.231, 11.219, 6.66], [1.448, 11.887, 1.106], [13.313, 8.045, 10.322], [10.332, 8.595, 11.518], [1.43, 9.55, 5.354], [7.536, 14.119, 9.475], [3.19, 0.255, 2.81], [10.512, 14.316, 2.65], [4.132, 5.085, 1.744]], "Se": [[11.038, 4.727, 0.221], [3.111, 0.043, 12.443], [2.169, 7.838, 12.428], [2.766, 0.438, 7.662], [6.775, 5.377, 6.039], [1.15, 14.189, 1.682], [6.047, 9.131, 6.526], [3.635, 11.239, 0.469], [12.273, 1.983, 8.793], [0.143, 4.566, 13.075], [3.598, 12.863, 4.312], [8.661, 4.101, 6.627], [5.139, 0.228, 1.459], [14.378, 6.112, 9.566], [3.256, 9.61, 3.795], [3.078, 5.665, 3.787], [3.145, 2.316, 3.985], [12.221, 1.292, 1.717], [10.824, 5.708, 3.543], [6.868, 9.806, 10.877], [10.252, 10.717, 12.585], [10.12, 9.654, 4.112], [9.088, 1.448, 3.765], [8.711, 1.687, 0.382], [11.226, 8.487, 9.324], [3.612, 11.13, 10.829], [3.408, 8.035, 8.887], [11.013, 4.882, 10.746], [12.266, 5.239, 7.17], [0.056, 10.057, 10.016], [9.133, 0.335, 7.327], [0.471, 7.889, 1.715], [7.228, 7.377, 2.695], [7.297, 6.36, 9.505], [6.89, 13.266, 12.464], [5.738, 2.385, 12.639], [3.297, 4.632, 10.737], [9.394, 12.717, 1.292], [5.841, 1.515, 9.208], [10.761, 13.254, 10.38], [1.33, 3.766, 6.978], [7.603, 12.174, 4.517], [13.89, 3.912, 3.868], [5.935, 1.252, 5.375], [6.241, 4.014, 1.855], [11.649, 12.858, 4.086], [9.197, 10.751, 7.882], [0.488, 11.842, 13.252], [2.968, 3.497, 0.388], [0.054, 0.266, 5.288], [13.852, 10.489, 4.466], [5.716, 12.459, 8.039], [1.858, 11.217, 7.069], [9.635, 7.783, 6.517], [10.148, 8.031, 0.675], [12.448, 7.734, 12.673], [4.197, 7.285, 0.816], [12.584, 12.72, 7.404], [1.278, 7.304, 6.267], [6.976, 10.266, 0.334], [0.52, 13.841, 10.219], [12.047, 1.429, 12.539], [12.467, 10.582, 0.916], [7.139, 6.496, 13.175], [8.649, 2.117, 10.644]]}}, "structure_relaxed_by_dft": {"cubic_cell_side_angstrom": 14.377, "positions_angstrom": {"Ge": [[10.702, 11.314, 2.417], [2.543, 7.691, 2.561], [12.788, 14.066, 9.467], [5.16, 0.134, 7.724], [14.255, 10.208, 2.208], [1.993, 13.376, 6.075], [12.672, 5.215, 12.655], [8.278, 1.357, 13.342], [2.321, 9.3, 10.449], [2.879, 12.195, 12.88], [0.965, 2.437, 5.059], [7.967, 7.537, 11.096], [4.585, 6.939, 10.586], [10.955, 2.355, 10.922], [11.173, 2.762, 0.271], [10.274, 5.597, 5.735], [0.629, 0.201, 12.762], [10.358, 12.867, 8.047], [5.098, 2.356, 0.672], [7.714, 7.987, 0.268], [1.649, 5.707, 11.036], [7.381, 7.248, 7.082], [9.511, 7.642, 2.76], [14.144, 5.302, 5.748], [7.879, 0.021, 5.288], [7.74, 10.867, 12.313], [7.208, 11.204, 6.665], [1.414, 11.893, 1.215], [13.405, 8.051, 10.237], [10.342, 8.398, 11.349], [1.279, 9.595, 5.337], [7.662, 14.054, 10.017], [3.196, 0.25, 2.942], [10.246, 14.365, 2.583], [3.987, 5.023, 1.815]], "Se": [[12.46, 4.744, 0.575], [3.14, 0.097, 12.569], [2.279, 7.712, 12.247], [2.809, 0.355, 7.827], [6.729, 5.37, 5.754], [1.12, 14.182, 1.855], [6.044, 9.097, 6.429], [3.593, 11.223, 0.586], [12.298, 2.003, 9.001], [0.53, 4.421, 12.666], [3.636, 12.881, 4.469], [8.556, 4.067, 6.414], [5.141, 0.172, 1.613], [14.377, 6.105, 9.383], [3.08, 9.662, 3.739], [2.873, 5.708, 3.807], [3.123, 2.319, 4.102], [12.083, 1.327, 1.933], [10.722, 5.689, 3.418], [6.933, 9.567, 10.495], [10.127, 10.514, 12.406], [10.002, 9.643, 3.956], [8.595, 1.4, 3.495], [8.98, 3.433, 0.183], [11.348, 8.445, 9.192], [3.743, 11.106, 10.974], [3.403, 8.235, 8.693], [10.941, 4.759, 11.138], [12.153, 5.153, 7.093], [0.12, 10.104, 10.066], [9.347, 0.438, 7.131], [0.348, 7.937, 1.654], [7.136, 7.424, 2.493], [7.25, 6.124, 9.297], [6.85, 13.015, 12.245], [6.041, 2.387, 12.932], [3.557, 4.66, 10.263], [9.282, 12.746, 1.109], [5.638, 1.124, 9.771], [10.719, 13.243, 10.384], [1.277, 3.877, 6.946], [7.44, 12.196, 4.529], [13.802, 3.86, 3.864], [5.94, 1.253, 5.781], [6.077, 3.981, 2.147], [11.371, 12.908, 4.072], [9.281, 10.798, 7.742], [0.503, 11.926, 13.317], [2.952, 3.364, 0.439], [0.017, 0.287, 5.475], [13.652, 10.471, 4.464], [5.584, 12.178, 8.07], [1.765, 11.189, 7.087], [9.56, 7.767, 6.393], [10.079, 7.96, 0.494], [12.526, 7.714, 12.545], [4.098, 7.211, 0.825], [12.648, 12.663, 7.514], [1.158, 7.364, 6.281], [6.793, 10.14, 14.37], [0.544, 13.841, 10.352], [11.955, 1.395, 12.831], [12.389, 10.74, 0.847], [7.106, 6.363, 12.981], [8.59, 2.062, 10.81]]}}, "run_times": ["melt and quench on a learned NEP in LAMMPS, and an anneal on PET-MAD-S 1.6, 6 runs (100 atoms): 713 to 1,383 s each on 4 vCPUs (AMD EPYC, Intel Xeon).", "r²SCAN+rVV10 relaxation in VASP, 6 runs (100 atoms): 389 to 2,825 s each on 16 vCPUs (AMD EPYC, Intel Xeon).", "r²SCAN response to a field in VASP, 4 runs (100 atoms): 1,396 to 2,297 s each on 16 vCPUs (AMD EPYC).", "r²SCAN+rVV10 force constants in VASP, 4 runs (100 atoms): 418 to 488 s each on 16 vCPUs (AMD EPYC, Intel Xeon).", "r²SCAN+rVV10 elastic constants in VASP, 6 runs (100 atoms): 781 to 1,011 s each on 16 vCPUs (AMD EPYC, Intel Xeon).", "HSE06 levels in VASP, 4 runs (100 atoms): 139 to 210 s each on 16 vCPUs (AMD EPYC, Intel Xeon).", "r²SCAN optical spectrum in VASP, 4 runs (100 atoms): 366 to 671 s each on 16 vCPUs (AMD EPYC, Intel Xeon)."]}